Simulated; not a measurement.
{"formula": "PbTi3O7", "space_group": "P2_1/m", "property": "point defect", "of": {"defect": "Tl on Pb's site"}, "method": {"name": "r²SCAN supercell at one k-point, searched from several starting structures in PBEsol, relaxed in VASP, given its energies by single points in our DFT code, corrected for its size, and set against HSE06's band edges", "program": "VASP 6.6.1 for the supercells' structures, with our DFT code for their energies, our DFT code for the band edges and the permittivity, and pydefect 0.10.1 for the correction", "known_error": "Twenty-four acceptors' levels were 0.26 eV from measured ones on average, and mostly too deep; formation energies were 0.5 eV off for Schottky and Frenkel pairs, nearly all in halides, and a like calculation of neutral oxygen vacancies was 0.8 eV off. All those tests but the oxygen vacancies' had VASP's energies for the supercells, and not our DFT code's. The cells weren't relaxed again in our DFT code, which would usually change the energies only slightly. A capture's relaxation and emission peak are more sensitive to that."}, "notes": ["Charges from +1 to −1 were calculated, in a supercell of 88 atoms whose images lie 10.1 Å apart. There, at one mean-value k-point, away from Γ, VASP relaxed seven defect structures with PBEsol, and then, with r²SCAN, the best at each charge that the defect held. A relaxation stops, often at its first step in the second functional, once it is predicted to gain under 4 meV more in the first or 8 meV in the second, and that gain is counted. One that runs out of steps may have up to 50 meV left. The size correction (after Kumagai and Oba) uses a static permittivity of 32 to 65 by axis.", "Spin–orbit coupling is left out, and could move a level in the 6p shell of Tl by half an eV or more, though hardly one in its 6s shell.", "Only the nearest neighbours are listed, so longer bonds may be left out. In such a compound of Pb and Ti, HSE06's gap may be too wide as well as too narrow, and the levels' depths err with it. The edges' error also passes into the formation energies of charged states, and of those with a shallow or localised carrier.", "The remaining notes are on the crystal's structure and ground state.", "The gap in r²SCAN is typically 20 to 30% too narrow, by our tests."], "values": {"host_band_gap_eV": 3.31, "stable_charges": [1, -1], "transition_levels": [{"charges": "+1/-1", "above_valence_band_eV": 1.3, "below_conduction_band_eV": 2.02}], "formation_energy_with_fermi_level_at_valence_band_top_eV": {"+1": -0.53, "0": 0.94, "-1": 2.06}, "formation_energy_with_fermi_level_in_mid_gap_eV": 0.41, "growth_for_these_energies": {"favours_the_defect": "most", "chemical_potentials_from_elements_at_0_K_eV": {"Tl": -0.68, "Pb": -1.61}, "in_equilibrium_with": ["O₂ gas at 1000 K and 1 bar", "solid Tl₂Ti₆O₁₃ (structure by analogy)"]}, "capture_of_a_carrier": {"charge_before": 0, "captures": "electron", "zero_phonon_line_eV": 2.2, "relaxation_energy_eV": 0.99, "mean_phonon_energy_meV": 52, "huang_rhys_factor": 18.9, "classical_barrier_to_nonradiative_capture_eV": 0.37, "emission_peak_if_radiative_eV": 1.21, "emission_width_at_300_K_eV": 0.61}}, "structure": {"cell": {"a": 6.608, "b": 3.805, "c": 10.756, "beta": 98.2}, "sites": [["Pb", "2e", 0.0043, 0.25, 0.1503], ["Ti", "2e", 0.2537, 0.25, 0.6553], ["Ti", "2e", 0.5516, 0.25, 0.8986], ["Ti", "2e", 0.6942, 0.25, 0.5653], ["O", "2e", 0.2505, 0.25, 0.8237], ["O", "2e", 0.3556, 0.25, 0.4788], ["O", "2e", 0.4739, 0.25, 0.0732], ["O", "2e", 0.566, 0.25, 0.7143], ["O", "2e", 0.7444, 0.25, 0.383], ["O", "2e", 0.8324, 0.25, 0.9443], ["O", "2e", 0.9552, 0.25, 0.6291]], "relaxed_in": "r²SCAN", "starting_structure": "a calculated one from the Materials Project"}, "ground_state": {"method": "r²SCAN", "program": "our DFT code", "energy_above_hull_meV_per_atom": 0, "magnetic_order": "none"}, "notes_on_the_results": {"notes": ["Aligned by the mean electrostatic potential, HSE06's valence-band top lies 0.42 eV below r²SCAN's, and its conduction-band bottom 0.55 eV above r²SCAN's, whose gap is 2.35 eV with the supercell's settings. These values leave out spin–orbit coupling, which hardly changes the ground state's gap. Unless it is said below, a deep level stays put while those edges move, so its depth changes by that edge's shift.", "The formation energies and levels are from single points in our DFT code with r²SCAN, at the same k-point, on the structures that VASP relaxed: the perfect cell's and the defect's at charges of +1, 0 and −1. The elements' energies are our DFT code's too, as the chemical potentials are. The structures, the spins, the orbitals that decide which states count and the relaxation that follows a capture are VASP's. So are r²SCAN's own gap and band edges above, and the energy by which the perfect crystal traps a carrier, which therefore compares only roughly with the energies here.", "The level (+1/−1) takes more than one electron at once (negative U), and there the charge 0 lies 0.18 eV higher.", "At a charge of −1, it has 8 O at 2.62 to 3.20 Å, where Pb had 8 O at 2.34 to 3.23 Å. At a charge of +1, it has 5 O at 2.23 to 2.32 Å, where Pb had 5 O at 2.34 to 2.58 Å, and lies 0.3 Å off the site.", "At a charge of 0 the defect can capture an electron from the conduction-band bottom, which frees 2.20 eV. The atoms then move, by 4.6 amu^½ Å in mass-weighted distance, and give 0.99 eV to phonons, so the emission peaks at 1.21 eV. Of that relaxation, 0.28 eV is the correction for the cell's size, mostly for the ions' polarisation beyond it. The motion and its forces are only those within the cell. By the forces that set off that motion, the phonons' mean energy is 52 meV, and so the Huang–Rhys factor is 19. That makes the band 0.54 eV wide at half its height in the cold, and 0.61 eV at 300 K. The two states' parabolas cross 0.37 eV up, which is the classical barrier to capture without light. Any error in HSE06's gap passes into these energies. This capture is at the level (0/−1), 1.12 eV above the valence-band top and 2.20 eV below the conduction-band bottom. That isn't among the levels above, since the state at a charge of 0 misses being stable by 0.18 eV where it comes nearest. In that state, with one unpaired electron and 41% of the atoms' spin on one Tl, it has 5 O at 2.34 to 2.55 Å, where Pb had 5 O at 2.34 to 2.58 Å. Stiff modes rule the phonons' mean energy, so the Huang–Rhys factor is a lower bound. The electron is taken from its band's edge, though by this method it first traps itself in this crystal, by perhaps 0.26 eV, which would lower the zero-phonon line by as much. In our tests in GaN, this method's emission peaks were 0.15 to 0.9 eV too low.", "O₂ is taken as no richer than at 1000 K and 1 bar, and all else is at 0 K. With the Fermi level less than 0.53 eV above the valence-band top, or less than 1.25 eV below the conduction-band bottom, its energy is below zero, so it would form until it had pushed the Fermi level back."]}, "run_times": {"this_property": ["Our DFT code, r²SCAN single point, 5 runs: from 9 s (22 atoms, 36 k-points) to 59 s (88 atoms, 1 k-point, spin-polarised) on 4 vCPUs, summing to 2.8 min.", "Our DFT code, HSE06 single point with band energies (22 atoms, 36 k-points, bands at 5 k-points): 2.2 min on 16 vCPUs (AMD EPYC).", "Our DFT code, r²SCAN single point with band energies (22 atoms, 80 k-points, bands at 4 k-points): 13 s on 4 vCPUs (AMD EPYC).", "Our DFT code, r²SCAN DFPT Γ-point phonons, permittivity and Born charges with their ground state (22 atoms, 60 k-points, further k-points of its own for the field's response): 64 s on 16 vCPUs (AMD EPYC).", "pydefect, finite-size charge corrections, 8 runs: 2 to 3 s each on 4 vCPUs (AMD EPYC), summing to 20 s.", "Its runs, timed or not, include those on the perfect crystal, and any on an element, but not those behind its hull of competing phases."]}}